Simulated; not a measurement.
{"fragment": "Hdmap", "formula": "C5H13NO", "abbreviations": {"Hdmap": "1-dimethylamino-2-propanol, C5H13NO"}, "face": "NiSi(111)", "about": "Part of a network of reactions for the thermal atomic layer deposition of NiSi on itself. The slab was cut from the crystal at rev-vdW-DF2's lattice (a = 5.156, b = 3.364, c = 5.600 Å), and is 8.2 Å thick, with its lowest 57% of atoms held and Ni and Si outermost. In rev-vdW-DF2 it had the lowest surface energy, by only 1 to 3%, of 39 endings of 9 low-index faces that aren't polar, each in its smallest cell, at chemical potentials midway between those of the film's equilibria with its two neighbouring solids. In rev-vdW-DF2's tests of this slab with Cl, CO and an adatom, a finer k-mesh than the energies' moved an energy of adsorption by up to 0.01 eV (0.8%), a wider cell (where the site was the same) by 0.009 eV (0.7%), and more held layers by 0.03 eV (2.3%), where the percentages are of those energies' mean size.", "method": "Plane-wave PAW DFT. rev-vdW-DF2 made the structures and vibrations, from starts that learned potentials proposed, and r²SCAN+rVV10, optB88-vdW and RPBE are single points on those structures. optB88-vdW is close kin to rev-vdW-DF2, so their agreement shows little, and RPBE has no dispersion, so it binds large fragments too weakly. A star marks what is adsorbed. Each fragment is alone in its cell on a clean face, where a film that grows is crowded and rough. Energies are electronic, with no zero-point energy unless they say so. The slab is Ni42Si48, with its lowest 51 atoms held, in a cell of 1.16 nm² by 25 Å, with a dipole correction. Its k-mesh is 2×2 shifted for structures and 3×3 shifted for energies, which are extrapolated from a Gaussian smearing of 0.2 eV. Each energy had a search for lower electronic states. rev-vdW-DF2's also tested for a magnet, and the other methods have spin only where it found one. Free molecules and solids were relaxed in rev-vdW-DF2 too, in cells and meshes of their own, and each method has one cutoff for them and the slab. Atoms count as bonded within 1.22 times the sum of their covalent radii plus 0.1 Å, and hollows of different stacking aren't told apart. Wavenumbers are with the slab held still, so by the reduced mass the stretch of a bond to one of its atoms is too low, by up to about half where that atom is much the lighter.", "search": "The learned potential PET-MAD relaxed 112 starts, which were made by docking it at random sites. It then tried 96 changes to the lowest. Another learned potential relaxed 144 more starts. DFT relaxed 5 of the proposed structures.", "known_errors": ["Against 9 binding energies of H, O and small molecules on Ru, Rh and Ir, derived from measurements, the mean absolute error was 0.33 eV (29% of the mean size) in rev-vdW-DF2, 0.49 (43%) in r²SCAN+rVV10, 0.33 (29%) in optB88-vdW and 0.29 (25%) in RPBE. In rev-vdW-DF2, all of them were too strong. RPBE's error is mostly that of NH₃ and two alkanes, which it binds too weakly or not at all. In rev-vdW-DF2, 7 differences between them of over 0.2 eV (0.61 on average) were 25% off, and 100% had the right sign. So rev-vdW-DF2 missed our pass mark (0.2 eV and 25%, with differences under 50% off and 85% right in sign). Trends between faces are barely tested. No measured case had a halogen, a precursor or a large ligand, or was on Mo or a compound.", "A random 75 early fragments were searched again, about three times as hard and from another seed. In rev-vdW-DF2 that found a state over 0.1 eV lower (3% of a mean formation energy) in 6 of them, by at most 0.8 eV. The larger ones among them had had about 50 to 65 starts on PET-MAD, where later ones have 112."], "first_starts_that_became_something_else_on_PET-MAD": {"CH3NH(CH3)CH2CH(CH3)O*": 8}, "adsorption_energy_eV": {"reaction": "Hdmap(g) → Hdmap*", "rev-vdW-DF2": -1.32, "r²SCAN+rVV10": -1.52, "optB88-vdW": -1.4, "RPBE": -0.03, "range": "1.49 eV, 140% of their mean size (0.20 eV without RPBE)", "signs": "too near zero to tell"}, "formation_energy_eV": {"reaction": "5 CH4(g) + H2O(g) + NH3(g) → Hdmap* + 6 H2(g)", "rev-vdW-DF2": 3.19, "r²SCAN+rVV10": 3.56, "optB88-vdW": 3.08, "RPBE": 5.61, "range": "2.53 eV, 66% of their mean size (0.48 eV without RPBE)", "signs": "agree"}, "desorption": {"about": "Whole, by detailed balance with an ideal gas, assuming that every collision sticks with no barrier, on 15 sites a nm². It may react sooner. The adsorbate's atoms vibrate harmonically on a rigid slab, with imaginary modes and those under 50 cm⁻¹ raised to that, which understates the entropy of what is loosely bound.", "°C": [200, 300, 400], "rev-vdW-DF2_zero_point_change_on_adsorbing_eV": 0.05, "free_energy_of_adsorption_at_10_Pa_eV": {"rev-vdW-DF2": [0.1, 0.38, 0.66], "r²SCAN+rVV10": [-0.1, 0.18, 0.45], "optB88-vdW": [0.02, 0.3, 0.58]}, "log10_rate_constant_per_s": {"rev-vdW-DF2": [5.0, 7.2, 8.7], "r²SCAN+rVV10": [2.8, 5.4, 7.2], "optB88-vdW": [4.1, 6.5, 8.1], "range": [2.2, 1.8, 1.5]}, "unbound_at_this_structure_or_too_weakly_bound_for_a_rate_in": ["RPBE"]}, "in_rev-vdW-DF2": {"bonded": "N to 1 Si", "bonds_to_the_slab_Å": {"N12–Si(s)": [2.08]}, "own_bonds_Å": {"C1–C5": 1.52, "C5–O7": 1.44, "C5–C9": 1.52, "C9–N12": 1.51, "N12–C13": 1.49, "N12–C17": 1.49}, "bader_charge_e": -0.03, "bader_charges_e": {"C1": 0.01, "C5": 0.48, "O7": -1.05, "C9": 0.26, "N12": -1.1, "C13": 0.28, "C17": 0.26}, "work_function_eV": {"clean": 4.92, "with_it": 3.84}, "largest_move_of_a_slab_atom_Å": 0.1, "wavenumbers_cm-1": "38 46 71 93 103 157 197 222 238 258 263 290 315 335 348 433 456 503 512 792 841 881 914 958 989 1043 1070 1080 1090 1147 1158 1207 1220 1287 1303 1341 1356 1379 1392 1397 1414 1423 1424 1436 1441 1442 1446 2856 2917 2928 2932 2945 2978 3005 3006 3009 3022 3028 3058 3673", "poses_and_their_eV_above_it_on_the_structures_mesh": [["N to 1 Si", 0.0], ["N to 1 Si", 0.02], ["N to 1 Si", 0.11]], "structure_Å": "C1 0.00 0.00 3.27; H2 -0.11 0.56 4.21; H3 0.30 0.70 2.47; H4 0.81 -0.73 3.39; C5 -1.30 -0.72 2.92; H6 -1.18 -1.26 1.96; O7 -1.66 -1.65 3.95; H8 -0.97 -2.33 3.99; C9 -2.43 0.30 2.79; H10 -2.71 0.62 3.81; H11 -2.06 1.18 2.24; N12 -3.70 -0.13 2.10; C13 -4.23 -1.40 2.67; H14 -3.56 -2.23 2.43; H15 -4.30 -1.29 3.77; H16 -5.22 -1.59 2.24; C17 -4.70 0.94 2.36; H18 -4.32 1.91 2.00; H19 -5.64 0.70 1.83; H20 -4.89 1.00 3.44; Si(s) -3.39 -0.30 0.05"}, "run_times": ["a search for a fragment's poses with the learned potential PET-MAD (110 atoms): 1,071 s on 16 vCPUs (Intel Xeon).", "relaxations with a learned potential, and not DFT (110 atoms): 31 s on one shared H100.", "rev-vdW-DF2 relaxation of a slab, 6 runs (90 to 110 atoms): 40 to 948 s each on 16 vCPUs (AMD EPYC, Intel Xeon).", "rev-vdW-DF2 single point on a slab, with a search for lower electronic states, 3 runs (90 to 110 atoms): 27 to 265 s each on 16 vCPUs (AMD EPYC).", "r²SCAN+rVV10 single point on a slab, with a search for lower electronic states, 2 runs (90 to 110 atoms): 126 to 128 s each on 16 vCPUs (AMD EPYC).", "optB88-vdW single point on a slab, with a search for lower electronic states, 2 runs (90 to 110 atoms): 44 to 219 s each on 16 vCPUs (AMD EPYC, Intel Xeon).", "RPBE single point on a slab, with a search for lower electronic states, 2 runs (90 to 110 atoms): 29 to 49 s each on 16 vCPUs (AMD EPYC).", "rev-vdW-DF2 force constants of an adsorbate by finite differences in the DFT code, 4 runs (110 atoms): 418 to 1,593 s each on 16 vCPUs (AMD EPYC, Intel Xeon)."]}